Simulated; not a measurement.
{"formula": "C8H8CaO8", "space_group": "P-1", "property": "Seebeck coefficient against doping and temperature", "of": {"carriers": "electrons"}, "method": {"name": "Boltzmann equation at a constant relaxation time, on r²SCAN's bands with spin–orbit coupling and without rVV10", "program": "The DFT code and BoltzTraP2 26.3.1", "known_error": "In our only tests with gaps over 1 eV in r²SCAN, on three oxides and TiCoSb, whose gaps reach 2.2 eV, it fell short of all 14 measured coefficients, typically by a third. Our checks add no k-points between the lines that a note describes, so a value can occasionally be off by several times what they show, above all where many bands cross near an edge, as in a supercell."}, "notes": ["Each mass is that of one parabolic band with as many electrons and the same conductivity or Seebeck coefficient.", "The values without an axis are for grains of all orientations side by side. In so low a symmetry the axes are the conductivity's principal ones, which are found anew at each doping and temperature.", "While one sign of carrier conducts, the coefficient depends on how the relaxation time changes with energy, and not on its length. The second set of values has scattering in proportion to the density of states, which in doped crystals missed measurements by more, nearly always falling short, and sometimes had the wrong sign.", "The highest power factor is sought among the dopings of 10¹⁷ to 10²¹ per cm³ that give the coefficient the carriers' own sign, and leave the Fermi level within 0.5 eV of the gap.", "Doping only moves the Fermi level in the static crystal's bands, which is crude at 10²¹ per cm³. Phonon drag and polarons are left out, and whether the crystal can be so doped or so heated isn't calculated.", "The remaining notes are on the crystal's structure and ground state.", "The gap in r²SCAN+rVV10 is typically 20 to 30% too narrow, by our tests."], "caution": "The crystal's structure or ground state is in some doubt; see the notes after the results.", "structure": {"cell": {"a": 5.98, "b": 7.472, "c": 10.867, "alpha": 106.15, "beta": 94.31, "gamma": 93.13}, "sites": [["Ca", "2i", 0.1425, 0.0713, 0.1711], ["H", "2i", 0.1523, 0.249, 0.7628], ["H", "2i", 0.143, 0.4688, 0.2106], ["H", "2i", 0.1647, 0.6555, 0.0779], ["H", "2i", 0.1781, 0.822, 0.5977], ["H", "2i", 0.2935, 0.1062, 0.8162], ["H", "2i", 0.2647, 0.8884, 0.3832], ["H", "2i", 0.3512, 0.2512, 0.5887], ["H", "2i", 0.4689, 0.0035, 0.3592], ["C", "2i", 0.1236, 0.5614, 0.6544], ["C", "2i", 0.314, 0.5886, 0.0446], ["C", "2i", 0.3162, 0.5285, 0.5742], ["C", "2i", 0.3549, 0.8194, 0.9204], ["C", "2i", 0.3772, 0.4386, 0.0875], ["C", "2i", 0.4007, 0.6686, 0.5222], ["C", "2i", 0.4169, 0.3604, 0.5504], ["C", "2i", 0.4338, 0.654, 0.9584], ["O", "2i", 0.0352, 0.7167, 0.6676], ["O", "2i", 0.0554, 0.4405, 0.7067], ["O", "2i", 0.1444, 0.1333, 0.7879], ["O", "2i", 0.1692, 0.8778, 0.9599], ["O", "2i", 0.2581, 0.3813, 0.1722], ["O", "2i", 0.307, 0.8357, 0.5438], ["O", "2i", 0.3261, 0.9366, 0.3174], ["O", "2i", 0.4685, 0.8962, 0.8539]], "relaxed_in": "r²SCAN+rVV10", "starting_structure": "a measured one from the Crystallography Open Database"}, "values": {"net_doping_per_cm3": [1e+18, 1e+19, 1e+20, 1e+21], "seebeck_coefficient_microvolt_per_K": {"300 K": [-576, -379, -193, -61], "600 K": [-673, -475, -281, -110], "900 K": [-720, -522, -325, -137]}, "seebeck_coefficient_with_scattering_by_density_of_states_microvolt_per_K": {"300 K": [-514, -317, -131, -37], "600 K": [-612, -414, -221, -74], "900 K": [-670, -472, -277, -106]}, "seebeck_coefficient_by_axis_microvolt_per_K": {"best conducting": {"300 K": [-593, -396, -212, -66], "600 K": [-685, -487, -291, -104], "900 K": [-721, -523, -325, -128]}, "second": {"300 K": [-560, -362, -174, -64], "600 K": [-670, -473, -281, -144], "900 K": [-738, -540, -345, -169]}, "third": {"300 K": [-560, -362, -170, -32], "600 K": [-638, -440, -244, -74], "900 K": [-682, -484, -286, -99]}}, "conductivity_over_relaxation_time_1e18_per_ohm_m_s": {"300 K": [0.013, 0.13, 1.2, 8.0], "600 K": [0.0097, 0.097, 0.94, 7.3], "900 K": [0.0079, 0.079, 0.77, 6.5]}, "conductivity_over_relaxation_time_by_axis_1e18_per_ohm_m_s": {"best conducting": {"300 K": [0.019, 0.19, 1.9, 16], "600 K": [0.017, 0.16, 1.6, 14], "900 K": [0.014, 0.14, 1.4, 12]}, "second": {"300 K": [0.011, 0.11, 1.0, 4.8], "600 K": [0.0076, 0.076, 0.72, 5.6], "900 K": [0.0065, 0.065, 0.63, 5.8]}, "third": {"300 K": [0.0083, 0.083, 0.75, 2.9], "600 K": [0.005, 0.05, 0.47, 2.7], "900 K": [0.0034, 0.034, 0.33, 2.2]}}, "fermi_level_above_the_conduction_band_bottom_eV": {"300 K": [-0.11, -0.05, 0.02, 0.14], "600 K": [-0.28, -0.16, -0.04, 0.12], "900 K": [-0.48, -0.3, -0.12, 0.1]}, "conductivity_mass_in_electron_masses": {"300 K": [2.2, 2.2, 2.3, 3.5], "600 K": [2.9, 2.9, 3.0, 3.8], "900 K": [3.6, 3.6, 3.6, 4.3]}, "seebeck_mass_in_electron_masses": {"300 K": [1.9, 1.9, 1.9, 2.1], "600 K": [2.0, 2.0, 2.0, 2.0], "900 K": [1.9, 1.9, 1.9, 1.8]}, "highest_power_factor_over_relaxation_time_1e10_W_per_m_K2_s": {"300 K": 4.7, "600 K": 10, "900 K": 13}, "doping_at_that_power_factor_per_cm3": {"300 K": 2e+20, "600 K": 4e+20, "900 K": 6e+20}, "seebeck_coefficient_at_that_power_factor_microvolt_per_K": {"300 K": -150, "600 K": -165, "900 K": -180}, "gap_of_these_bands_eV": 2.38}, "ground_state": {"method": "r²SCAN+rVV10", "program": "dft", "energy_above_hull_meV_per_atom": 122, "magnetic_order": "none"}, "notes_on_the_results": {"notes": ["The bands have a gap of 2.38 eV, against a gap of 2.38 eV without spin–orbit coupling.", "Within 0.3 eV of their bottom, the conduction bands have minima at the zone-boundary point k = (0.5, 0, 0) (one valley) and at the zone-boundary point k = (0.5, 0, −0.5) (one valley, 0.17 eV higher). Here k is in the reciprocal axes of the conventional cell. Valleys with a barrier of under 15 meV between them count as one. Where two bands cross, the interpolation can make the crossing look like a valley.", "The sums count the calculated bands' states within 1.2 eV of the band edges, with BoltzTraP2's limit on the Fermi function's argument (fd._FD_XMAX) set to 60. For the second set, our script finds the mean squared velocity at each energy in bins of 0.005 meV, on up to eight randomly shifted k-meshes.", "BoltzTraP2 interpolated the bands from 381 k-points that symmetry leaves distinct, and misses further points near the edges by about 1 meV. The crystal's lattice planes lie up to 10.4 Å apart, so each k-point near a band edge was put on a line of 12 across the zone, at right angles to those planes. As a check, the sums were repeated with lines of half as many, and with a Fourier series that is smoother from one line to the next, each time with other random shifts. That changes the given tables of Seebeck coefficients and conductivities by 2% or less, with a coefficient's size taken as at least 86 μV/K and at most 500.", "The remaining notes are on the crystal's structure and ground state.", "Its volume ends 6% smaller than in the measured structure from which it began."]}, "run_times": {"this_property": ["r²SCAN single point, 2 runs (50 atoms): 8 s (24 k-points) and 20 s (90 k-points) on 16 vCPUs (AMD EPYC).", "r²SCAN single point with band energies, 3 runs (50 atoms, 24 k-points): from 12 s (bands at 30 k-points) to 28 s (bands at 114 k-points) on 16 vCPUs (AMD EPYC), summing to 58 s.", "r²SCAN+SOC single point with band energies, 2 runs (50 atoms, 24 k-points): 48 s (bands at 46 k-points) and 2.7 min (bands at 127 k-points) on 16 vCPUs (Intel Xeon).", "r²SCAN+SOC single point with band energies, 2 runs (50 atoms, 24 k-points, bands at 127 k-points): 2.2 to 4.0 min each on 16 vCPUs (Intel Xeon).", "BoltzTraP2, band interpolation and Boltzmann transport, 3 runs (50 atoms, 5 bands): from 6 s to 8 s (both of those: 381 irreducible k-points) on 4 vCPUs (AMD EPYC), summing to 21 s.", "BoltzTraP2, band interpolation and search for valleys (50 atoms, 5 bands, 133 irreducible k-points): 2 s on 4 vCPUs (AMD EPYC).", "Together these used 3.0 vCPU-hours."]}}